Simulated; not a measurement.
{"series": "added O (3 for each (1×1) cell), on bare (100) faces of the class: metallic nitride", "what_changes": "the material, and with it the slab's cell and thickness", "about": "These values are gathered from the members' own records, and the series may have further members that aren't given here. A pair of members is compared in the methods that have both. The methods disagree on it if two put it in opposite orders, each by more than any stated margin, and it's otherwise too close to tell if one is within that margin. Signs are counted likewise. A percentage is null where the mean size is within the margin. Agreement between methods doesn't show that they're right.", "quantities": [{"quantity": "the mean energy of 1/2 O₂(g) → O(surface), in eV", "methods_and_checks": ["r²SCAN+rVV10, on the lowest structures that a search on learned potentials and DFT's relaxations found. A mean or a change counts from the starting surface. RPBE and rev-vdW-DF2 are single points on the r²SCAN+rVV10 structures and lattice, and of those only rev-vdW-DF2 has dispersion. The cell keeps the untreated lattice, so a modified layer can be strained. Energies have no zero-point, thermal or spin–orbit terms, and none is a barrier. These values haven't been checked against measurements."], "members": [{"member": "bare HfN(100), at 29.4 per nm²", "note": "Back bonds broken in the cell: 62. Added atoms that lie beneath a neighbour: 13. Atoms other than H, N, O, S and halogens that lie over 1.2 Å from the starting places that they best match: 11 Hf (up to 7.3 Å; 8 lifted by over 1.5 Å, and at most 7.3). With so many moved, another matching of the atoms could give far fewer broken and new bonds. New bonds among the surface's own atoms: 4 N–N. Formed, and still on the surface: 4 N₂. Its own record lists a doubt.", "r²SCAN+rVV10": -3.53, "RPBE": -3.07, "rev-vdW-DF2": -3.32}, {"member": "bare ZrN(100), at 28.6 per nm²", "note": "Back bonds broken in the cell: 76. Added atoms that lie beneath a neighbour: 11. Atoms other than H, N, O, S and halogens that lie over 1.2 Å from the starting places that they best match: 12 Zr (up to 5.8 Å; 12 lifted by over 1.5 Å, and at most 5.7). With so many moved, another matching of the atoms could give far fewer broken and new bonds. New bonds among the surface's own atoms: 6 Zr–N and 8 N–N. Formed, and still on the surface: 4 N₃. Its own record lists a doubt.", "r²SCAN+rVV10": -3.38, "RPBE": -2.83, "rev-vdW-DF2": -3.17}], "agreement": {"margin": 0.03, "all methods": {"on_each_member's_sign": {"agree": 2, "disagree": 0}, "on_each_pair's_order": {"agree": 1, "disagree": 0}}, "RPBE against r²SCAN+rVV10": {"on_each_member's_sign": {"agree": 2, "disagree": 0}, "on_each_pair's_order": {"agree": 1, "disagree": 0}, "mean_difference": 0.505, "mean_absolute_difference_as_percent_of_the_mean_size": 14.6, "mean_absolute_difference_in_changes_between_members_as_percent_of_their_mean_size": 60.0}, "rev-vdW-DF2 against r²SCAN+rVV10": {"on_each_member's_sign": {"agree": 2, "disagree": 0}, "on_each_pair's_order": {"agree": 1, "disagree": 0}, "mean_difference": 0.21, "mean_absolute_difference_as_percent_of_the_mean_size": 6.1, "mean_absolute_difference_in_changes_between_members_as_percent_of_their_mean_size": 0.0}}}, {"quantity": "the change of the work function, in eV", "methods_and_checks": ["r²SCAN+rVV10, on the lowest structures that a search on learned potentials and DFT's relaxations found. A mean or a change counts from the starting surface. RPBE and rev-vdW-DF2 are single points on the r²SCAN+rVV10 structures and lattice, and of those only rev-vdW-DF2 has dispersion. The cell keeps the untreated lattice, so a modified layer can be strained. Energies have no zero-point, thermal or spin–orbit terms, and none is a barrier. These values haven't been checked against measurements. A rebuilt layer's shift of levels depends on the structure that its search ended in, which all the methods share. In 76 such layers a second search moved it by a mean 22% (0.24 eV) in r²SCAN+rVV10, and by up to 2 eV, with a change of sign. It moved 78 plain overlayers' shifts by a mean 4%, and seven of those by 0.05 to 0.5 eV."], "members": [{"member": "bare HfN(100), at 29.4 per nm²", "note": "Its own record lists a doubt.", "r²SCAN+rVV10": 3.86, "RPBE": 3.72, "rev-vdW-DF2": 3.48}, {"member": "bare ZrN(100), at 28.6 per nm²", "note": "Its own record lists a doubt.", "r²SCAN+rVV10": 2.67, "RPBE": 2.56, "rev-vdW-DF2": 2.4}], "agreement": {"margin": 0.03, "all methods": {"on_each_member's_sign": {"agree": 2, "disagree": 0}, "on_each_pair's_order": {"agree": 1, "disagree": 0}}, "RPBE against r²SCAN+rVV10": {"on_each_member's_sign": {"agree": 2, "disagree": 0}, "on_each_pair's_order": {"agree": 1, "disagree": 0}, "mean_difference": -0.125, "mean_absolute_difference_as_percent_of_the_mean_size": 3.8, "mean_absolute_difference_in_changes_between_members_as_percent_of_their_mean_size": 2.5}, "rev-vdW-DF2 against r²SCAN+rVV10": {"on_each_member's_sign": {"agree": 2, "disagree": 0}, "on_each_pair's_order": {"agree": 1, "disagree": 0}, "mean_difference": -0.325, "mean_absolute_difference_as_percent_of_the_mean_size": 10.0, "mean_absolute_difference_in_changes_between_members_as_percent_of_their_mean_size": 9.2}}}]}